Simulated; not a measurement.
{"formula": "Y6Al7", "space_group": "R-3m", "property": "electric field gradients and quadrupole couplings", "method": {"name": "r²SCAN", "program": "dft", "known_error": "In our tests on 74 crystals, none a known magnet or with a U, 83 quadrupole couplings lay typically 10% from the measured ones, but small ones can be far off, and in four salts with nearly degenerate d orbitals Fe's Mössbauer splittings were mostly 1.6 to 3 times too large."}, "notes": ["The gradients are for atoms at rest. Vzz is the tensor's principal value of largest size. A coupling is the size of eQVzz/h, for the isotope's tabulated quadrupole moment Q (Stone, IAEA, INDC(NDS)-0833, 2021). A site's number counts its element's sites in the structure's order.", "The gradients are those of the magnetic state, whose order, uneven filling of the orbitals or slight distortion can give a site a gradient or an asymmetry that the structure's symmetry forbids. Where it makes a site's atoms differ, the largest is given. An NQR line leaves out the hyperfine field of that order, which would split it."], "caution": "Some of these results are doubtful; see the notes after them.", "structure": {"cell": {"a": 5.68, "c": 31.392}, "sites": [["Y", "6c", 0, 0, 0.1647], ["Y", "6c", 0, 0, 0.351], ["Y", "6c", 0, 0, 0.4491], ["Al", "3a", 0, 0, 0], ["Al", "18h", 0.1643, 0.8357, 0.7384]], "relaxed_in": "r²SCAN", "starting_structure": "a calculated one from the Alexandria database"}, "values": {"sites": {"Y1": {"Vzz_1e21_V_per_m2": -1.82, "asymmetry": 0.0}, "Y2": {"Vzz_1e21_V_per_m2": 5.57, "asymmetry": 0.0}, "Y3": {"Vzz_1e21_V_per_m2": 9.73, "asymmetry": 0.0}, "Al1": {"Vzz_1e21_V_per_m2": 0.54, "asymmetry": 0.0, "Vzz_axis": "along c", "isotope": "27Al", "quadrupole_coupling_size_MHz": 1.93, "highest_NQR_line_MHz": 0.578}, "Al2": {"Vzz_1e21_V_per_m2": 1.62, "asymmetry": 0.21, "Vzz_axis": "at 32° to its shortest bond (to Al)", "isotope": "27Al", "quadrupole_coupling_size_MHz": 5.74, "highest_NQR_line_MHz": 1.71}}}, "ground_state": {"method": "r²SCAN", "program": "dft", "energy_above_hull_meV_per_atom": 67, "magnetic_order": "ferromagnetic", "kind_of_order_is_decided_in_this_method": false}, "notes_on_the_results": {"notes": ["By Löwdin's projections, Al1's p orbital along the axis of Vzz holds 0.67 electrons, and the two across it 0.80 each on average; Al2's p orbital along the axis of Vzz holds 0.66 electrons, and the two across it 0.85 each on average. These counts move charge from anions to cations, so they compare only between sites with like neighbours, and to about 0.03 electron. In our tests an imbalance of under 0.2 electron followed the gradient poorly.", "At Y1, Y2 and Y3, a coarser mesh of k-points may change the gradient by up to a quarter, or by 0.04 × 10²¹ V/m² where it is small.", "The remaining notes are on the crystal's structure and ground state.", "The magnetic order is undecided, since a rougher run with opposed spins, which are slight within the atomic spheres, ended near or below parallel spins and wasn't followed up. DFT often gives a metal weak moments that the real one lacks, so this one's may not be real."]}, "run_times": {"this_property": ["r²SCAN single point with electric field gradients, 2 runs (13 atoms, spin-polarised): 20 s (392 k-points) and 33 s (722 k-points) on 16 vCPUs (AMD EPYC).", "r²SCAN single point (13 atoms, 392 k-points, spin-polarised): 23 s on 16 vCPUs (AMD EPYC).", "Together these used 20 vCPU-minutes."]}}